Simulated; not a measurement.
{"formula": "MgZnSe2", "space_group": "Pmn2_1", "property": "point defect", "of": {"defect": "Co on Mg's site"}, "method": {"name": "HSE06 supercell at one k-point, with the atoms held where r²SCAN+rVV10 left them after a search in PBEsol, and corrected for its size", "program": "VASP 6.6.1, with our DFT code for the band gap and the permittivities, and pydefect 0.10.1 for the correction", "known_error": "Twelve levels of V to Ni in five semiconductors, none an oxide or halide, lay 0.2 eV too near the valence band on average and up to 0.75."}, "notes": ["Charges from +3 to −3 were calculated, in a supercell of 48 atoms whose images lie 9.8 Å apart. There, at one mean-value k-point, away from Γ, VASP relaxed 37 defect structures with PBEsol, and then, with r²SCAN+rVV10, the best at each charge that the defect held. A relaxation stops, often at its first step in the second functional, once it is predicted to gain under 4 meV more in the first or 8 meV in the second, and that gain is counted. One that runs out of steps may have up to 50 meV left. The size correction (after Kumagai and Oba) uses a static permittivity of 7.6 to 8.2 by axis.", "VASP then ran HSE06 on four of the defect's structures and on the perfect cell, with the atoms held. Those are the states that were stable in r²SCAN or might become so, with any other spin that lay lowest in PBEsol but that neither of the two could hold, and the hybrid hasn't tested any other charge. The valence-band top is the perfect cell's highest level, moved by r²SCAN's step from its k-point to the true top, and the gap of 3.0 eV is HSE06's by our DFT code.", "Where Co has a partly filled d or f shell, its levels are less sure, since its structures and spins come from semilocal functionals, and a hybrid too can misplace such a shell.", "Only the nearest neighbours are listed, so longer bonds may be left out.", "The remaining notes are on the crystal's structure and ground state.", "The gap in r²SCAN+rVV10 is typically 20 to 30% too narrow, by our tests."], "caution": "Some of these results are doubtful; see the notes after them.", "values": {"host_band_gap_eV": 3.01, "stable_charges": [0, -1], "transition_levels": [{"charges": "0/-1", "above_valence_band_eV": 2.91, "below_conduction_band_eV": 0.1}]}, "structure": {"cell": {"a": 4.079, "b": 7.131, "c": 6.657}, "sites": [["Mg", "2a", 0, 0.0864, 0], ["Zn", "2a", 0, 0.4209, 0.499], ["Se", "2a", 0, 0.0958, 0.6168], ["Se", "2a", 0, 0.4262, 0.129]], "relaxed_in": "r²SCAN+rVV10", "starting_structure": "a calculated one from the Alexandria database"}, "ground_state": {"method": "r²SCAN+rVV10", "program": "our DFT code", "energy_above_hull_meV_per_atom": 27, "magnetic_order": "none"}, "notes_on_the_results": {"notes": ["As the Fermi level rises through the gap, the defect's charge goes from 0 to −1. (0/−1) lies 2.91 eV above the valence-band top and 0.10 eV below the conduction-band bottom. No positive state was found to be stable in the gap (though the crossing (+1/0) lies only 0.31 eV inside the valence band).", "Counting from the valence-band top, the study from r²SCAN+rVV10's energies, in the same gap, has (+1/0) at 0.18 eV; (0/−1) at 2.68 eV.", "At a charge of 0, with three unpaired electrons and 94% of the atoms' spin on one Co, it has 4 Se at 2.43 Å, where Mg had 4 Se at 2.54 to 2.57 Å. At a charge of −1, with two unpaired electrons and 98% of the atoms' spin on one Co, it has 4 Se at 2.40 to 2.47 Å, where Mg had 4 Se at 2.54 to 2.57 Å.", "In HSE06 some of the charge is in a band at a charge of −3, so that state is left out.", "The level (0/−1) lies so near the conduction-band bottom that the charge −1 may not be stable. HSE06 often makes so wide a gap too narrow, by a few tenths of an eV or, in the widest, by over 2 eV, so levels may lie further from one edge or both than is given, and one just inside the true gap may be missed.", "Another form of this crystal is 3 meV per atom lower, so this one may be unstable to a distortion that this supercell can't hold."]}, "run_times": {"this_property": ["Our DFT code, r²SCAN single point, 2 runs (8 atoms): 9 s (54 k-points) and 15 s (192 k-points) on 4 vCPUs (AMD EPYC).", "Our DFT code, r²SCAN single point with band energies, 3 runs (8 atoms): from 8 s (54 k-points, bands at 4 k-points) to 15 s (108 k-points, bands at 4 k-points) on 4 vCPUs (AMD EPYC), summing to 37 s.", "Our DFT code, HSE06 single point (8 atoms, 54 k-points): 28 s on 16 vCPUs (AMD EPYC).", "Our DFT code, r²SCAN DFPT Γ-point phonons, permittivity and Born charges with their ground state (8 atoms, 90 k-points, further k-points of its own for the field's response): 63 s on 16 vCPUs (AMD EPYC).", "pydefect, finite-size charge corrections, 46 runs: 2 to 3 s each on 4 vCPUs (AMD EPYC), summing to 96 s.", "Its runs, timed or not, include those on the perfect crystal, and the semilocal search for the defect's structures."]}}